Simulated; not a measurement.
{"formula": "CrB", "space_group": "I4_1/amd", "property": "thermal expansion", "method": {"name": "the quasi-harmonic approximation to first order (Grüneisen's relation), by finite displacements in r²SCAN", "program": "The DFT code for the forces and stresses, with our own scripts for the phonons and their sums", "known_error": "In our test of r²SCAN on 24 metals, mostly elements, the mean coefficient near 300 K was typically 10% from the measured one, and nine in ten were within 27%, while along an axis r²SCAN and PBEsol differed by up to 7 × 10⁻⁶/K in seven metals, and by 17 in a layered one."}, "notes": ["The phonons are frozen waves at 2 special wavevectors, in supercells of up to 32 atoms, with the crystal pulled and pushed by up to 0.8%.", "The wavevectors were chosen by the learned potential PET-OMat, which gives 6.8 × 10⁻⁶/K for the mean coefficient, on a structure that the potential relaxed and DFT didn't. In our tests such a set typically missed a denser one's mean coefficient by 1%, and one time in ten by 4%, and an axis by three times as much.", "The modes and the stiffness are kept as at 0 K, so above 300 K a real crystal's coefficient usually rises further than these do.", "The full quasi-harmonic approximation, which lets the crystal soften as it swells and here, as a simplification, takes each frequency as a straight line in the strain, is no surer than the first order.", "In our test, a finer set of wavevectors typically moved the Grüneisen parameter of a group of modes by under 0.1, but by up to 0.4, and its mean frequency by up to 6%.", "The listed modes are at the volume of 0 K, and their Grüneisen parameters are for pressure from all sides. A single mode's is less sure than a group's, above all at a low frequency.", "In a metal the axes are much less sure than their mean.", "Left out are defects, melting and other changes of phase, and any anharmonicity beyond the modes' shift with strain.", "The spins are held in their order of 0 K at every temperature, so the change of volume as that order is lost, as in Invar, is left out too, as is their heat capacity.", "Heat's excitation of an ion's low-lying d or f levels isn't calculated, so where such levels are unequally filled the axes can be far off.", "In our test of r²SCAN on magnetic metals, the mean coefficient was 1% too high for Fe, 18% too high for Co, 19% too low for Ni (against values from memory), and 2.4 times the measured one for Cr, which is near its Néel point.", "A mean coefficient is over the directions, and at one temperature unless a range is named. The bulk moduli are Reuss's bound. Those at 0 and 300 K are the static lattice's at those temperatures' volumes, so they have only the softening that comes from swelling. The modes are grouped by frequency, and their Grüneisen parameters are weighted by heat capacity. Those, the thermal pressures and any compliances are at the volume of 0 K with zero-point motion, and the mean coefficient is the thermal pressure over three times the modulus there.", "Wavevectors q are in the reciprocal axes of the conventional cell."], "caution": "Some of these results are doubtful; see the notes after them.", "structure": {"origin_choice": 2, "cell": {"a": 2.907, "c": 15.594}, "sites": [["Cr", "8e", 0, 0.25, 0.0724], ["B", "8e", 0, 0.25, 0.2174]], "relaxed_in": "r²SCAN", "starting_structure": "a calculated one from the Materials Project"}, "values": {"mean_linear_expansion_at_300_K_1e-6_per_K": 6.6, "expansion_by_axis_at_300_K_1e-6_per_K": {"a": 7.9, "b": 7.9, "c": 4.2}, "thermal_pressure_by_axis_at_300_K_MPa_per_K": {"a": 5.2, "b": 5.2, "c": 4.3}, "compliances_at_0_K_per_TPa": {"S11 + S12": 1.8, "S13": -0.33, "S33": 1.76}, "mean_linear_expansion_by_temperature_1e-6_per_K": {"100 K": 1.6, "200 K": 4.7, "300 K": 6.6, "400 K": 7.8, "500 K": 8.5, "700 K": 9.3, "1000 K": 9.9, "1300 K": 10.4}, "mean_linear_expansion_from_300_to_1000_K_1e-6_per_K": 8.9, "fully_quasi_harmonic_expansion_at_300_K_1e-6_per_K": 6.8, "electrons_part_of_expansion_1e-6_per_K": 0.3, "mean_gruneisen_parameter_at_300_K": 1.44, "mean_frequency_by_half_of_the_modes_cm-1": {"lower": 282, "upper": 646}, "gruneisen_parameter_by_half_of_the_modes": {"lower": 1.4, "upper": 1.4}, "part_of_mean_expansion_by_half_of_the_modes_1e-6_per_K": {"lower": 4.2, "upper": 2.2}, "thermal_pressure_at_300_K_MPa_per_K": 4.9, "zero_point_swelling_percent_of_volume": 0.93, "volume_at_300_K_Å3_per_atom": 8.34, "density_at_300_K_g_per_cm3": 6.25, "static_bulk_modulus_GPa": 259, "bulk_modulus_at_0_K_GPa": 247, "bulk_modulus_at_300_K_GPa": 243, "heat_capacity_at_constant_pressure_at_300_K_J_per_K_mol_atoms": 17.2, "specific_heat_at_300_K_J_per_g_K": 0.548, "electrons_part_of_heat_capacity_J_per_K_mol_atoms": 0.4, "calculated_wavevectors": [{"at": "q = (1/4, 1/4, 1/2)", "percent_of_zone": 50.0, "modes_as_cm-1_and_gruneisen_parameter": [[203, 1.35], [207, 1.52], [244, 0.95], [258, 1.59], [283, 1.99], [285, 1.6], [285, 1.41], [304, 1.38], [309, 1.54], [322, 1.44], [338, 1.44], [342, 1.34], [528, 1.53], [535, 1.49], [558, 1.17], [564, 1.2], [623, 1.07], [625, 1.24], [628, 1.31], [629, 1.53], [701, 1.55], [703, 1.51], [826, 1.55], [826, 1.52]]}, {"at": "q = (1/4, 1/4, 0)", "percent_of_zone": 50.0, "modes_as_cm-1_and_gruneisen_parameter": [[195, 1.44], [202, 0.36], [251, 1.3], [263, 1.78], [276, 1.49], [279, 2.3], [285, 1.5], [300, 1.54], [318, 1.25], [323, 1.6], [341, 1.55], [342, 1.13], [523, 1.78], [533, 1.63], [557, 1.11], [566, 1.16], [624, 0.98], [626, 1.14], [628, 1.15], [636, 1.4], [702, 1.49], [702, 1.53], [827, 1.5], [829, 1.44]]}]}, "measured": ["Measured on CrB (Cmcm): bulk modulus 269 GPa (powder, X-ray diffraction under hydrostatic compression).", "Measured: density 6200 kg/m³ (tetragonal).", "Measured on CrB (Cmcm): heat capacity 35.84 J/(mol K) (298.16 K).", "Measured on CrB (Cmcm): heat capacity 35.9 J/(mol K) (polycrystal, 298.16 K, drop calorimetry).", "Measured on CrB (CrB type, Cmcm): linear thermal expansion coefficient 12.3 10⁻⁶/K.", "Measured on CrB (Cmcm): linear thermal expansion coefficient 12.3 10⁻⁶/K (300 to 1300 K).", "Measured on CrB (Cmcm): linear thermal expansion coefficient 12.15 10⁻⁶/K (298 K).", "Measured on CrB (Cmcm): volume 8.50 Å³/atom (diffraction).", "Measured on CrB (Cmcm): volume 8.55 Å³/atom (diffraction)."], "ground_state": {"method": "r²SCAN", "program": "dft", "energy_above_hull_meV_per_atom": 0, "magnetic_order": "antiferromagnetic", "kind_of_order_is_decided_in_this_method": false}, "notes_on_the_results": {"notes": ["No mode at these wavevectors has a negative Grüneisen parameter.", "In DFT the crystal has no imaginary mode at the wavevectors that were calculated for these numbers, near the volume that zero-point motion gives it. The electrons are smeared by 0.25 eV, which can hide an instability that comes from states near the Fermi level. The crystal is stable throughout the zone in the learned potential PET-OMat, on a structure that the potential relaxed and DFT didn't.", "Its harmonic spectrum, by frozen waves, isn't settled, since shifts of the atoms by about 0.003 Å changed the energy or the moments by more than harmonic forces allow. So its stability isn't known, and the same may have spoilt the numbers here.", "The remaining notes are on the crystal's structure and ground state.", "The magnetic order is undecided, since the lowest states are too close to rank with confidence. DFT often gives a metal weak moments that the real one lacks, so this one's may not be real."]}, "run_times": {"this_property": ["The learned potential PET-OMat, relaxation, and quasi-harmonic phonons in supercells (8-atom unit cell): 2.5 min on 4 vCPUs (AMD EPYC).", "r²SCAN single point, 74 runs (spin-polarised): from 24 s (16 atoms, 672 k-points) to 3.5 min (32 atoms, 96 k-points) on 16 vCPUs (AMD EPYC), summing to 2.0 h.", "Together these used 32 vCPU-hours."]}}